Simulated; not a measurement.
{"formula": "LiSc5S8", "space_group": "F-43m", "property": "band gap", "method": {"name": "HSE06, without phonons or spin–orbit coupling, but for the values that name the coupling", "program": "dft", "known_error": "In our tests on 150 semiconductors to which it gave 1 to 4 eV, HSE06 missed the measured gap by 0.3 eV on average, and was up to about 1 eV too narrow in ionic ones."}, "structure": {"cell": {"a": 10.677}, "sites": [["Li", "4a", 0, 0, 0], ["Sc", "4c", 0.25, 0.25, 0.25], ["Sc", "16e", 0.6303, 0.6303, 0.6303], ["S", "16e", 0.3829, 0.3829, 0.3829], ["S", "16e", 0.8676, 0.8676, 0.8676]], "relaxed_in": "r²SCAN", "starting_structure": "a calculated one from the Alexandria database"}, "values": {"band_gap_eV": 2.77, "gap_type": "direct", "valence_top_at": "Γ", "conduction_bottom_at": "Γ", "least_direct_gap_eV": 2.77, "band_gap_with_spin_orbit_eV": 2.74}, "ground_state": {"method": "r²SCAN", "program": "dft", "energy_above_hull_meV_per_atom": 46, "band_gap_eV": 2.09, "magnetic_order": "none"}, "notes_on_the_results": {"notes": ["The gap with spin–orbit coupling is HSE06's, less the 0.03 eV that the coupling takes from the gap in r²SCAN on this structure."]}, "run_times": {"this_property": ["HSE06 single point with band energies (14 atoms, 3×3×3 k-mesh, bands at 2 k-points): 19 s on 16 vCPUs (Intel Xeon).", "r²SCAN+SOC single point with band energies (14 atoms, 3×3×3 k-mesh, with a search for the band edges over many further k-points): 23 s on 16 vCPUs (Intel Xeon).", "Together these used 11 vCPU-minutes.", "Of these, the runs added for a study of the band edges with spin–orbit coupling (methods run: r²SCAN+SOC) used 6.1 vCPU-minutes.", "A calculation may also rest on runs that weren't added for it."]}}